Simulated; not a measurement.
{"formula": "Ni5Pd2Pt5", "space_group": "C2/m", "property": "magnetocrystalline anisotropy and orbital moments", "method": {"name": "r²SCAN with spin–orbit coupling, in the projected form, by second variation, summed by tetrahedra, without the spins' canting", "program": "dft", "known_error": "On 20 ferromagnetic metals in our tests, given their measured structures and orders, it had the measured easy direction for 16 and the anisotropy constant within a factor of two for 10, but another order can reverse its sign. r²SCAN has no unique form for spins that can tilt. On 60 random magnets with small cells, in the DFT code but with smearing, older PAW data and coarser k-meshes, the spin–orbit part in its multicollinear form, which we trust less, differed from the projected form's by a median of 21%, and had the other sign for 6."}, "notes": ["The anisotropy field is 2K/M, the magnetic hardness is √(K/μ₀M²), and the bound on the energy product is for a coercivity as large as that field.", "With so heavy an element, second variation can be a third off a self-consistent result.", "The anisotropy is for 0 K, and includes the dipolar energy. We haven't tested the orbital moments against measurements.", "An element's sites are numbered as they come in the structure.", "The remaining notes are on the crystal's structure and ground state.", "r²SCAN can give a metal moments that are too large, or that the real one lacks, and can choose the wrong order."], "values": {"anisotropy_constant_MJ_per_m3": 1.79, "anisotropy_energy_meV_per_magnetic_atom": 0.36, "easy_axis": "[0.73 0 1]", "hard_axis": "[−0.86 0 1]", "direction_is_clear_of_the_k_point_error": true, "anisotropy_field_T": 8.7, "magnetic_hardness_parameter": 2.91, "bound_on_the_energy_product_kJ_per_m3": 53, "spin_magnetisation_T": 0.52, "orbital_moments_μB": {"spins along [0.73 0 1]": {"Ni1": 0.01, "Ni2": 0.05, "Ni3": 0.023, "Pd": 0.004, "Pt1": 0.111, "Pt2": 0.108, "Pt3": 0.12}, "spins along b": {"Ni1": 0.034, "Ni2": 0.039, "Ni3": 0.029, "Pd": 0.004, "Pt1": 0.119, "Pt2": 0.099, "Pt3": 0.108}}}, "structure": {"cell": {"a": 11.303, "b": 3.74, "c": 8.586, "beta": 116.77}, "sites": [["Ni", "2a", 0, 0, 0], ["Ni", "4i", 0.1695, 0, 0.4978], ["Ni", "4i", 0.2491, 0, 0.2544], ["Pd", "4i", 0.0863, 0, 0.746], ["Pt", "2d", 0, 0.5, 0.5], ["Pt", "4i", 0.338, 0, 0.999], ["Pt", "4i", 0.4054, 0, 0.7403]], "relaxed_in": "r²SCAN", "starting_structure": "a calculated one from the Alexandria database"}, "ground_state": {"method": "r²SCAN", "program": "dft", "energy_above_hull_meV_per_atom": 50, "magnetic_order": "ferromagnetic"}, "notes_on_the_results": {"notes": ["Spin–orbit coupling is added to the collinear state by second variation. In r²SCAN the spin moments within atomic spheres are Ni1 0.97, Ni2 1.05, Ni3 1.04, Pd 0.28, Pt1 0.38, Pt2 0.35, Pt3 0.42 μB. The magnetic atoms are taken to be those of Ni1, Ni2 and Ni3.", "The easiest direction is [0.73 0 1]. Spins along b cost 0.363 meV per magnetic atom more, and along [−0.86 0 1], the hardest, 1.335. The barrier between the first two is K = 1.79 MJ/m³, to within about 0.12 from the k-points and how they are summed.", "In meV per magnetic atom, the energy along b less that along [0.73 0 1] is made of +0.362 from spin–orbit coupling in second variation with smearing, +0.001 from removing the smearing and +0.000 from the dipolar fields between the atoms (without a sample's shape). Half the change in each element's spin–orbit energy is Ni −0.227, Pd −0.027, Pt +0.417. That splits what two elements cause together equally between them, and would add up to the first part if second order were exact. Here the shares add up to +0.163, which is far from it, so they are at best a rough guide to which element causes the anisotropy.", "Orbital moments are means over a site's atoms, projected on orthogonalised (Löwdin) atomic orbitals, in second variation, and positive where parallel to the atom's spin.", "The dipolar part is summed over the spin density of the run without spin–orbit coupling. It leaves out each atom's field on itself, taking an atom to be all the points that lie nearest to it. With touching spheres as the atoms, it would be −0.001 meV per magnetic atom, in place of +0.000.", "In its projected form, r²SCAN sees the spin density only along the direction that is being tested, so a tilt of the spins away from that direction has no exchange field. Symmetry lets the spins cant when they lie along some of these directions. The projected form leaves out the energy of that canting, which can exceed the whole anisotropy, and reverse its sign.", "By the DFT code's own check, the state without spin–orbit coupling may be unstable. No lower one was sought, and it could have another anisotropy.", "The finest k-mesh has 6,480 points. The directions' energies are summed on it by tetrahedra, which have no smearing but converge more slowly with the k-mesh. The density, the spin and orbital moments and the elements' shares have a Gaussian smearing of 0.1 eV. The PAW data and the cutoff, of 627 eV, are the defaults of the DFT code."]}, "run_times": {"this_property": ["r²SCAN single point (12 atoms, 240 k-points, spin-polarised): 57 s on 8 vCPUs (Intel Xeon).", "NumPy and SciPy, dipolar sum over the spin density: 5 s on 8 vCPUs (Intel Xeon).", "r²SCAN single point with force-theorem magnetic anisotropy, continued from the converged state, 2 runs (12 atoms, 240 k-points, spin-polarised): 7.7 min (1,920-point k-mesh for the non-self-consistent bands) and 20 min (6,480-point k-mesh for the non-self-consistent bands) on 8 vCPUs (Intel Xeon).", "Together these used 3.9 vCPU-hours."]}}